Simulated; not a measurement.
{"formula": "K2NpTaO6", "space_group": "Fm-3m", "property": "altermagnetism and spin splitting", "method": {"name": "r²SCAN+U (U = 1 eV on Np)", "program": "dft", "known_error": "Its classing of a given order agreed with a second analysis for all 137 antiferromagnets in our tests, so it is as sure as the calculated order and structure."}, "notes": ["In the calculated order, spins are opposed in half of the Np–Np pairs at 5.85 Å and in all at 8.28 Å. The real crystal's pattern can be another.", "The values leave out spin–orbit coupling.", "The remaining notes are on the crystal's structure and ground state.", "The moments on neptunium are the spins alone, without the orbital moment, which opposes the spin and is usually as large or larger. The real moments on neptunium, and their order, may be quite different, or they may vanish.", "With spin–orbit coupling a gap in r²SCAN+U is usually too narrow, so it needn't be nearer the real one than the gap without.", "r²SCAN+U can choose the wrong magnetic order, or give one to a crystal that really has none."], "caution": "The crystal's structure or ground state is in some doubt; see the notes after the results.", "values": {"is_altermagnet": false, "largest_spin_moment_within_a_sphere_μB": 1.84}, "structure": {"cell": {"a": 8.279}, "sites": [["K", "8c", 0.25, 0.25, 0.25], ["Np", "4a", 0, 0, 0], ["Ta", "4b", 0.5, 0.5, 0.5], ["O", "24e", 0.2593, 0, 0]], "relaxed_in": "r²SCAN+U (U = 1 eV on Np)", "starting_structure": "a calculated one from the Alexandria database"}, "ground_state": {"method": "r²SCAN+U", "program": "dft", "energy_above_hull_meV_per_atom": 35, "magnetic_order": "antiferromagnetic"}, "notes_on_the_results": {"notes": ["It isn't an altermagnet, since a translation takes one spin's atoms to the other's, which makes the two spins' bands the same at every k-point. None of the orders that were searched is one.", "The remaining notes are on the crystal's structure and ground state.", "An order of the f orbitals strains the crystal by up to 0.5%, which is averaged out in the structure that is given."]}}